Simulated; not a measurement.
{"formula": "Ti2Ru3As2", "space_group": "R3m", "property": "point defect", "of": {"defect": "As vacancy", "site": ["As", "3a", 0, 0, 0.2523]}, "method": {"name": "HSE06 supercell at one k-point, with the atoms held where r²SCAN left them after a search in PBEsol, and corrected for its size", "program": "VASP 6.6.1, with our DFT code for the band gap and the permittivities, and pydefect 0.10.1 for the correction"}, "notes": ["This method has missed carriers that trap themselves on low-spin Co in its oxides, so it may miss one on Ru here, and a level near a band edge may in truth be deeper."], "caution": "Some of these results are doubtful; see the notes after them.", "structure": {"cell": {"a": 4.211, "c": 20.565}, "sites": [["Ti", "3a", 0, 0, 0], ["Ti", "3a", 0, 0, 0.4889], ["Ru", "3a", 0, 0, 0.1227], ["Ru", "3a", 0, 0, 0.6173], ["Ru", "3a", 0, 0, 0.8719], ["As", "3a", 0, 0, 0.2523], ["As", "3a", 0, 0, 0.7403]], "relaxed_in": "r²SCAN", "starting_structure": "a calculated one from the Open Quantum Materials Database"}, "values": {"host_band_gap_eV": 0.89}, "ground_state": {"method": "r²SCAN", "program": "our DFT code", "energy_above_hull_meV_per_atom": 29, "magnetic_order": "none"}, "notes_on_the_results": {"notes": ["Charges from +3 to −3 were calculated, in a supercell of 77 atoms whose images lie 11.1 Å apart. There, at one mean-value k-point, away from Γ, VASP relaxed 14 defect structures with PBEsol, and then, with r²SCAN, the best at each charge that the defect held. A relaxation stops, often at its first step in the second functional, once it is predicted to gain under 4 meV more in the first or 8 meV in the second, and that gain is counted. One that runs out of steps may have up to 50 meV left. The size correction (after Kumagai and Oba) uses a static permittivity of 49 to 54 by axis. Of two sites it is on the one that is lowest at a charge of +1, by 0.60 eV in PBEsol. Its other charges were started only there, and on another site its levels may differ.", "VASP then ran HSE06 on two of the defect's structures and on the perfect cell, with the atoms held. Those are the states that were stable in r²SCAN or might become so, and the hybrid hasn't tested any other charge. The valence-band top is the perfect cell's highest level, moved by r²SCAN's step from its k-point to the true top, and the gap of 0.9 eV is HSE06's by our DFT code.", "As the Fermi level rises through the gap, the defect's charge seems to go from 0 to −1, then −3. (0/−1) isn't settled: at a charge of 0, not every starting structure settled in the search for a distortion that traps its hole. (−1/−3) isn't settled: at a charge of −2, its hole might trap itself in so polar a crystal, and no distortion that would trap it was calculated. The charge of −1 may not be stable at all, since the state at a charge of −2 may lie lower. It isn't known whether the defect can turn positive.", "Counting from the valence-band top, the study from r²SCAN's energies, in the same gap, has (0/−1) not settled; (−1/−2) not settled; (−2/−3) not settled. Not all of that study's levels are settled.", "At a charge of −1, its 7 nearest Ru (at first 2.52 to 2.67 Å away) move about 0.05 Å inwards, and its 3 nearest Ti (at first 2.95 Å away) move about 0.05 Å outwards. At a charge of −3, its 7 nearest Ru (at first 2.52 to 2.67 Å away) move about 0.05 Å inwards, and its 3 nearest Ti (at first 2.95 Å away) move about 0.05 Å inwards.", "At a charge of −1 and −3 a carrier has a wide orbital, which in so small a cell gains up to 0.11 eV too much by exchange with itself, so it may be bound that much less.", "These further numbers aren't settled. By HSE06's own states, at −1 and −3, (−1/−3) lies 0.15 eV above the valence-band top. The energy of so spread a hole depends on the cell. At its one k-point, the perfect crystal's highest filled level lies 0.32 eV below the valence-band top, and the hole gains up to 0.11 eV by exchange with itself.", "The study in r²SCAN has these doubts, which the hybrid hasn't tested. A separate search, for the crystal's doping limits, found this defect lower, with a formation energy at the valence-band top of 4.25 eV at a charge of −4, though perhaps on another site. So a stable charge or a level may be missing or wrong here.", "In r²SCAN another spin lay about as low at a charge of −3. The hybrid wasn't run with that spin, so such a charge may be more stable than it seems here.", "The remaining notes are on the crystal's structure and ground state.", "At its size, the gap in r²SCAN is typically 20 to 40% too narrow, by our tests, and can be under half the real one."], "on_the_method": {"known_error": "This sort of defect wasn't checked systematically, but donors' levels deeper than 0.1 eV were 0.3 eV from measured ones on average, and anion vacancies' 0.5 eV."}}, "run_times": {"this_property": ["Our DFT code, r²SCAN single point (7 atoms, 108 k-points): 7 s on 4 vCPUs (Intel Xeon).", "Our DFT code, HSE06 single point with band energies (7 atoms, 196 k-points, bands at 2 k-points): 60 s on 16 vCPUs (Intel Xeon).", "Our DFT code, r²SCAN single point with band energies (7 atoms, 196 k-points, bands at 4 k-points): 10 s on 4 vCPUs (Intel Xeon).", "Our DFT code, r²SCAN DFPT Γ-point phonons, permittivity and Born charges with their ground state (7 atoms, 392 k-points, further k-points of its own for the field's response): 32 s on 16 vCPUs (AMD EPYC).", "pydefect, finite-size charge corrections, 18 runs: 1 to 4 s each on 4 vCPUs, summing to 48 s.", "Its runs, timed or not, include those on the perfect crystal, and the semilocal search for the defect's structures."]}}